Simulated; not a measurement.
{"formula": "SrZnO2", "space_group": "Pnma", "property": "lattice thermal conductivity", "of": {"temperature_K": 600}, "method": {"name": "the phonons' Boltzmann equation with three-phonon, four-phonon and isotope scattering, and wave-like tunnelling between branches, on forces from r²SCAN", "program": "The DFT code, phono3py 4.13 and FourPhonon 1.3, with our own scripts for the force constants", "known_error": "In our test of r²SCAN near 300 K on 7 crystals with such strongly damped phonons, it was typically a factor of 1.4 from the measured value, and mostly too low."}, "notes": ["The conductivity is a mean over directions, for the perfect lattice as it is at 0 K, whether or not that survives to this temperature.", "The force constants were fitted to the forces in 86 randomly displaced supercells, with Born charges found by perturbation theory with r²SCAN.", "The strongest bonds set the cubic forces' share, which says little of a loosely held atom.", "The carriers' medians are weighted by the heat that each mode carries, and that of the free path needn't be the product of the other two. These medians follow whichever modes still carry the heat, so more scattering can raise them.", "Branches are counted from the lowest at each wavevector.", "The phonons' mesh has 455 wavevectors, and a listed mode's share of the heat is that of all its equivalent wavevectors together. The modes nearest Γ also stand for the longer waves that the mesh misses, so their shares, and those of the lowest frequencies, depend on the mesh.", "Tunnelling between branches is in the conductivity, and is left out of the shares of the heat and of the medians. Tunnelling isn't calculated again for any figure in grains, with one isotope or without four-phonon scattering.", "The grains' walls are taken to scatter every phonon.", "Wavevectors q are in the reciprocal axes of the conventional cell.", "The remaining notes are on the crystal's structure and ground state.", "The gap in r²SCAN is typically 20 to 30% too narrow, by our tests."], "caution": "Some of these results are doubtful; see the notes after them.", "structure": {"cell": {"a": 5.818, "b": 3.337, "c": 11.331}, "sites": [["Sr", "4c", 0.1924, 0.25, 0.1311], ["Zn", "4c", 0.2935, 0.25, 0.8689], ["O", "4c", 0.049, 0.25, 0.7418], ["O", "4c", 0.2619, 0.25, 0.4585]], "relaxed_in": "r²SCAN", "starting_structure": "a measured one from the Crystallography Open Database"}, "values": {"conductivity_W_per_m_K": 2.7, "conductivity_by_axis_W_per_m_K": {"a": 2.7, "b": 3.2, "c": 2.1}, "isotopically_pure_conductivity_W_per_m_K": 2.7, "conductivity_in_100_nm_grains_W_per_m_K": 2.3, "lattice_thermal_diffusivity_mm2_per_s": 0.93, "isochoric_heat_capacity_MJ_per_m3_K": 2.88, "heat_carriers": {"median_free_path_nm": 10, "median_speed_km_per_s": 2.8, "median_lifetime_ps": 3.2, "percent_of_heat_capacity_that_carries_half_the_heat": 1.1}, "frequency_below_which_heat_is_carried_cm-1": {"50%": 68, "90%": 207}, "percent_of_heat_by_frequency_cm-1": {"0 to 50": 33, "50 to 100": 35, "100 to 150": 11, "150 to 200": 11, "200 to 250": 3, "250 to 300": 2, "300 to 350": 1, "over 350": 5}, "percent_of_heat_by_branch": {"1": 19, "2": 23, "3": 13, "4": 10, "5": 5, "6": 1, "7 to 48": 29}, "modes_that_carry_the_most_heat": [{"branch": 2, "at": "q = (1/7, 0, 1/5)", "equivalent_wavevectors": 4, "frequency_cm-1": 33, "speed_km_per_s": 3.3, "lifetime_ps": 24, "percent_of_heat": 3.4}, {"branch": 3, "at": "q = (1/7, 0, 0)", "equivalent_wavevectors": 2, "frequency_cm-1": 44, "speed_km_per_s": 4.9, "lifetime_ps": 15, "percent_of_heat": 3.0}, {"branch": 2, "at": "q = (1/7, 1/13, 0)", "equivalent_wavevectors": 4, "frequency_cm-1": 38, "speed_km_per_s": 3.2, "lifetime_ps": 23, "percent_of_heat": 2.9}, {"branch": 1, "at": "q = (1/7, 1/13, 1/5)", "equivalent_wavevectors": 8, "frequency_cm-1": 40, "speed_km_per_s": 3.1, "lifetime_ps": 12, "percent_of_heat": 2.6}, {"branch": 2, "at": "q = (1/7, 1/13, 1/5)", "equivalent_wavevectors": 8, "frequency_cm-1": 42, "speed_km_per_s": 3.2, "lifetime_ps": 11, "percent_of_heat": 2.5}, {"branch": 2, "at": "q = (0, 1/13, 1/5)", "equivalent_wavevectors": 4, "frequency_cm-1": 34, "speed_km_per_s": 3.2, "lifetime_ps": 19, "percent_of_heat": 2.4}, {"branch": 3, "at": "q = (1/7, 0, 1/5)", "equivalent_wavevectors": 4, "frequency_cm-1": 50, "speed_km_per_s": 4.6, "lifetime_ps": 6.2, "percent_of_heat": 1.6}, {"branch": 2, "at": "q = (1/7, 0, 0)", "equivalent_wavevectors": 2, "frequency_cm-1": 25, "speed_km_per_s": 3.0, "lifetime_ps": 23, "percent_of_heat": 1.6}], "heat_capacity_weighted_anharmonic_linewidth_percent_of_frequency": 6.3, "cubic_forces_at_classical_thermal_displacements_percent_of_harmonic": 29, "four_phonon_percent_of_heat_carrying_phonons_scattering": 11, "tunnelling_percent_of_conductivity": 17}, "ground_state": {"method": "r²SCAN", "program": "dft", "energy_above_hull_meV_per_atom": 0, "magnetic_order": "none"}, "notes_on_the_results": {"notes": ["The conductivity would be 11% higher without four-phonon scattering, and 1% lower in the relaxation-time approximation.", "Our own correction for the longest sound waves, which phono3py's mesh samples poorly, gives 11% of the conductivity.", "At 600 K its phonons are strongly damped. Heat then also shifts their frequencies, which is left out, and can change the value by a third or more.", "A separate calculation of its harmonic spectrum, by frozen waves, found no imaginary mode at its own wavevectors.", "The remaining notes are on the crystal's structure and ground state.", "Learned potentials relaxed some other structures of this formula and put them higher, and DFT didn't calculate them, so one may still be lower."]}, "run_times": {"this_property": ["Drawing of randomly displaced supercells: 2 s on 4 vCPUs (AMD EPYC).", "r²SCAN single point, 44 runs: from 15 s (48 atoms, 4 k-points) to 76 s (64 atoms, 4 k-points) on 4 vCPUs (AMD EPYC), summing to 32 min.", "r²SCAN single point, 46 runs: from 9 s (48 atoms, 12 k-points) to 52 s (64 atoms, 2×2×2 k-mesh) on 16 vCPUs, summing to 14 min.", "r²SCAN DFPT permittivity and Born charges with their ground state (16 atoms, 64 k-points, 288-point k-mesh for the field's response in a reduced basis): 4.2 min on 16 vCPUs (AMD EPYC).", "phono3py and FourPhonon, phonon Boltzmann transport with three-phonon scattering and randomly sampled four-phonon processes, after a fit of force constants to given forces (16 atoms, 455 three-phonon q-points): 3.4 min on 16 vCPUs (Intel Xeon).", "Together these used 7.9 vCPU-hours."]}}